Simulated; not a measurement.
{"material": "amorphous As₂₆Se₄₁S₃₃", "nominal_atomic_percent": {"As": 26.0, "S": 33.0, "Se": 41.0}, "how_its_cells_were_made": "A learned potential (a NEP) cooled 6 melts of about 100 atoms (starting temperature 1200 K) at 0.7 K/ps, under 0.3 GPa, and another, PET-MAD, annealed them. VASP, in r²SCAN+rVV10 without spin, then relaxed each glass's atoms and volume at 0 K. The melts were cooled under a load, which was chosen to bring six trial glasses near their measured densities. So fast a quench leaves more disorder than a real glass has, and the composition may really crystallise or unmix.", "cell": "Number 4 of 6. One cell's values scatter about the glass's.", "atoms_in_the_cell": {"As": 26, "S": 33, "Se": 41}, "structure": {"method": "A learned potential's quench, last relaxed in r²SCAN+rVV10 by our DFT code.", "cubic_cell_side_angstrom": 14.107, "positions_angstrom": {"As": [[8.63, 6.38, 0.22], [6.96, 5.31, 6.38], [12.98, 8.87, 1.06], [4.7, 13.41, 2.66], [8.95, 13.78, 8.13], [7.39, 14.02, 12.38], [9.21, 6.37, 10.85], [11.19, 1.15, 9.84], [12.7, 7.51, 11.68], [1.45, 9.32, 7.45], [2.72, 1.56, 6.27], [5.0, 11.29, 12.12], [5.62, 7.19, 1.98], [1.62, 5.19, 13.77], [12.03, 9.38, 7.69], [9.47, 3.41, 8.16], [5.8, 3.62, 0.57], [12.64, 11.08, 12.38], [7.21, 13.14, 4.95], [9.93, 13.83, 1.33], [5.37, 2.05, 11.64], [2.69, 13.62, 9.41], [2.34, 5.19, 3.08], [7.64, 11.39, 1.8], [14.07, 1.27, 8.12], [5.95, 8.28, 7.02]], "S": [[6.89, 8.76, 9.08], [0.4, 7.75, 10.2], [11.88, 9.54, 10.92], [7.34, 4.26, 2.16], [4.99, 12.75, 4.77], [11.53, 9.23, 5.45], [4.7, 10.93, 9.89], [1.14, 0.01, 3.32], [7.67, 7.97, 1.48], [0.23, 8.75, 13.46], [14.05, 12.99, 4.52], [1.5, 4.57, 5.16], [4.79, 2.11, 6.97], [11.32, 0.44, 12.0], [7.68, 13.66, 1.56], [2.89, 3.25, 13.57], [10.69, 6.26, 1.42], [4.98, 6.17, 7.06], [1.83, 2.55, 8.13], [14.07, 13.82, 13.91], [7.77, 7.43, 6.02], [6.08, 5.38, 3.31], [10.6, 12.72, 6.97], [0.27, 7.59, 6.52], [8.98, 1.52, 6.84], [13.78, 3.68, 5.08], [10.44, 6.96, 3.29], [9.99, 1.93, 0.93], [5.32, 0.41, 13.23], [6.58, 0.67, 10.34], [9.54, 2.63, 10.26], [8.03, 11.17, 4.05], [4.41, 2.03, 3.4]], "Se": [[12.73, 11.89, 3.07], [2.02, 7.59, 2.89], [13.72, 1.6, 0.82], [10.31, 5.32, 4.87], [13.39, 8.27, 4.68], [2.34, 10.33, 5.43], [4.99, 5.9, 0.09], [5.25, 9.0, 12.93], [0.89, 5.89, 9.16], [5.27, 11.24, 1.48], [7.03, 12.56, 7.27], [11.39, 6.22, 9.86], [0.38, 4.87, 1.76], [11.37, 10.53, 0.31], [3.26, 8.28, 11.96], [2.1, 14.01, 13.24], [2.52, 11.29, 9.93], [0.32, 10.32, 2.47], [10.25, 2.98, 2.91], [13.94, 4.49, 12.31], [5.84, 2.27, 4.94], [9.62, 7.87, 12.72], [2.47, 12.59, 2.34], [0.41, 14.01, 10.09], [10.75, 12.45, 11.52], [2.42, 13.37, 7.03], [2.82, 5.13, 10.36], [7.37, 11.62, 12.13], [7.21, 3.37, 12.75], [7.37, 4.48, 8.63], [10.39, 13.77, 3.76], [12.81, 2.89, 9.37], [4.18, 7.0, 10.16], [11.81, 1.51, 3.85], [12.27, 4.98, 6.13], [1.91, 1.9, 12.04], [13.82, 11.01, 7.66], [3.58, 8.69, 4.35], [8.95, 7.97, 9.06], [12.49, 3.14, 13.6], [10.06, 10.76, 7.95]]}}, "density": {"method": "The volume that VASP's r²SCAN+rVV10 gave after the learned potential's quench.", "known_error": "It was about 4% under the measured density in 32 chalcogenide glasses and films.", "g_per_cm3": 3.69}, "thermal_conductivity": {"method": "Calculated by the harmonic theory of Allen and Feldman, in r²SCAN+rVV10 without spin, by our plane-wave PAW DFT code. That relaxed the cell's atoms again at its volume, to 0.003 eV/Å, and found its force constants by perturbation theory, at 300 eV and Γ. They were interpolated to 4×4×4 wavevectors. The long-ranged forces of the Born charges are left out in this cell, where the filled and empty levels at that k-point, which may be a defect's, lie within 0.5 eV, and the levels there are smeared by 0.05 eV. A mode's diffusivity sums its couplings to the others by the heat flux, and we gave that sum's delta function a Gaussian's standard deviation of 0.44 meV, which is four spacings of the lower half of the modes. The modes have Bose–Einstein statistics, and the structure is frozen at every temperature. Anharmonicity, the long free paths of sound waves, any electrons' heat and a film's interfaces are left out.", "known_error": "It usually reads low, and it failed its check on changes. For about 35 chalcogenide glasses and films at room temperature, it gave a median of about 0.75 of the measured value, and 0.6 to 1.15 for eight in ten. Most bulk selenides read about 0.7, as did Ge₂Sb₂Te₅, the best-measured film, while one laboratory's films and two Te-rich glasses mostly read high. It followed the changes among bulk Ge–Ga–Se glasses, but among like tellurides it did worse than assuming none. Other temperatures are unchecked, and many such glasses soften or crystallise below 600 K.", "cautions": ["Some of these results are doubtful; see the notes after them."], "at_300_k_w_per_m_k": 0.14, "along_x_y_and_z_at_300_k_w_per_m_k": [0.145, 0.145, 0.131], "by_temperature_w_per_m_k": {"100 K": 0.13, "150 K": 0.136, "200 K": 0.138, "250 K": 0.14, "300 K": 0.14, "400 K": 0.141, "500 K": 0.141, "600 K": 0.142}, "notes_on_the_results": {"cautions": ["In this cell, some interpolated modes away from Γ are imaginary, and are left out."]}}, "run_times": ["r²SCAN+rVV10 relaxation, perturbation theory and Allen–Feldman sums in our DFT code (100 atoms): 775 s on 16 vCPUs (AMD EPYC)."]}